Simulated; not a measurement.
{"formula": "Ni3CuGa2", "space_group": "P-3m1", "property": "relaxed structure and formation energy", "method": {"name": "r²SCAN", "program": "dft", "known_error": "On alloys and other crystals with few anions or none in our tests, it missed measured formation enthalpies by 0.05 eV per atom and volumes by 1.5% on average. Its competing phases and elements may have used any of our builds. Put on one zero, their energies agreed within 0.13 meV per atom in nine of ten, but about one magnetic run in fifty ended in another state."}, "notes": ["A learned potential took the relaxation's first steps, and DFT finished it. No distortion of lower symmetry was looked for, except any that an order of spins or orbitals brings, so the crystal may be unstable against one.", "The hull is built from a list of measured and predicted phases of these elements, in the same method. Most of those were relaxed by a learned potential and then loosely by DFT, which in a few left the potential's cell as it was.", "In our tests the cohesive energies of 22 transition metals missed by 0.4 eV per atom on average, and a compound carries its elements' errors in proportion.", "The states at the Fermi level are averaged over about 0.1 eV.", "A label such as Ni1 counts that element's sites, in the structure's order.", "The formation energy is relative to ferromagnetic fcc Ni, fcc Cu and α-Ga.", "Our list of phases has no other structure of this formula, so none was compared."], "structure": {"cell": {"a": 4.022, "c": 9.876}, "sites": [["Ni", "2c", 0, 0, 0.2488], ["Ni", "2d", "1/3", "2/3", 0.0793], ["Ni", "2d", "1/3", "2/3", 0.5794], ["Cu", "2d", "1/3", "2/3", 0.332], ["Ga", "1a", 0, 0, 0], ["Ga", "1b", 0, 0, 0.5], ["Ga", "2d", "1/3", "2/3", 0.8237]], "relaxed_in": "r²SCAN", "before_relaxation": {"source": "a calculated one from the Alexandria database", "space_group": "P-3m1", "cell": {"a": 4.072, "c": 10.026}, "sites": [["Ni", "2c", 0, 0, 0.2485], ["Ni", "2d", "1/3", "2/3", 0.0789], ["Ni", "2d", "1/3", "2/3", 0.5794], ["Cu", "2d", "1/3", "2/3", 0.3317], ["Ga", "1a", 0, 0, 0], ["Ga", "1b", 0, 0, 0.5], ["Ga", "2d", "1/3", "2/3", 0.8235]]}}, "values": {"formation_energy_eV_per_atom": -0.288, "energy_above_hull_meV_per_atom": 22, "cohesive_energy_eV_per_atom": 4.21, "band_gap_eV": 0.0, "states_at_fermi_level_per_eV_per_atom": 0.51, "unenhanced_sommerfeld_coefficient_mJ_per_K2_per_mol_of_atoms": 1.21, "density_g_per_cm3": 9.1, "volume_Å3_per_atom": 11.53, "magnetic_order": "none", "dimensions_of_bonding": 3, "is_polar": false, "nearest_neighbours_Å": {"Ni–Ga": 2.41, "Ni–Cu": 2.44}, "neighbours": {"Ni1": "5 Ga (3 at 2.43, 1 at 2.46 and 1 at 2.48 Å), 3 Cu at 2.46 Å and 6 Ni (3 at 2.86 and 3 at 2.88 Å)", "Ni2": "7 Ga (3 at 2.45, 3 at 2.51 and 1 at 2.53 Å), 1 Cu at 2.50 Å and 6 Ni (3 at 2.80 and 3 at 2.86 Å)", "Ni3": "4 Ga (1 at 2.41 and 3 at 2.45 Å), 4 Cu (1 at 2.44 and 3 at 2.48 Å) and 6 Ni (3 at 2.80 and 3 at 2.88 Å)", "Cu": "8 Ni at 2.44 to 2.50 Å and 6 Ga (3 at 2.79 and 3 at 2.85 Å)", "Ga1": "8 Ni (6 at 2.45 and 2 at 2.46 Å) and 6 Ga at 2.90 Å", "Ga2": "8 Ni (6 at 2.45 and 2 at 2.48 Å) and 6 Cu at 2.85 Å", "Ga3": "8 Ni at 2.41 to 2.53 Å, 3 Cu at 2.79 Å and 3 Ga at 2.90 Å"}, "lowest_mixture_of_other_formulas": [{"formula": "Ni13Ga9", "space_group": "C2/m", "share_of_atoms": 0.733, "formation_energy_eV_per_atom": -0.376, "structure_is_from": "the Materials Project"}, {"formula": "Ni2CuGa", "space_group": "I4/mmm", "share_of_atoms": 0.133, "formation_energy_eV_per_atom": -0.26, "structure_is_from": "our own calculations"}, {"formula": "Cu", "share_of_atoms": 0.133}], "energy_above_that_mixture_meV_per_atom": 22}, "notes_on_the_results": {"notes": ["The relaxed crystal is itself among the listed phases, one from Alexandria.", "No lower state came from starting with parallel or opposed spins. The first, coarse run had moments, which died in the relaxation."]}, "run_times": {"relaxation_and_ground_state": ["The learned potential PET-OMat, first guess at the structure, which DFT may not use (12 atoms): 6 s on 4 vCPUs (Intel Xeon).", "r²SCAN single point, 12 runs (12 atoms): from 10 s (243 k-points, light settings) to 21 s (243 k-points, spin-polarised, light settings) on 4 vCPUs, summing to 3.6 min.", "r²SCAN relaxation, 3 runs (12 atoms): from 12 s to 13 s (both of those: 243 k-points, spin-polarised, 6 steps) on 16 vCPUs (AMD EPYC), summing to 37 s.", "r²SCAN single point with band energies (12 atoms, 400 k-points, bands at 206 k-points): 11 s on 16 vCPUs (AMD EPYC).", "Together these used 28 vCPU-minutes."]}}